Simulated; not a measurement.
{"formula": "CeFe2Ge2", "space_group": "I4/mmm", "property": "band gap", "method": {"name": "HSE06, without phonons or spin–orbit coupling", "program": "dft", "known_error": "In our tests HSE06 closed several narrow gaps, of up to 0.3 eV, and an optical one of 0.75 eV. A zero can also be false where the real crystal has a lower symmetry."}, "notes": ["The remaining notes are on the crystal's structure and ground state.", "r²SCAN leaves the 4f electron of trivalent Ce at the Fermi level, which can make an insulator a metal. A partly filled 4f shell has several states in r²SCAN, and a calculation can end in one that is up to 0.1 eV per atom above the lowest. r²SCAN puts the magnetic metals Cr, Fe and Co too low in energy beside many of their compounds, so one that has been made can seem unstable, most of all where that element is among its competing phases.", "r²SCAN can give a metal moments that are too large, or that the real one lacks, and can choose the wrong order."], "structure": {"cell": {"a": 3.998, "c": 11.011}, "sites": [["Ce", "2a", 0, 0, 0], ["Fe", "4d", 0, 0.5, 0.25], ["Ge", "4e", 0, 0, 0.3825]], "relaxed_in": "r²SCAN", "starting_structure": "a calculated one from the Materials Project"}, "values": {"band_gap_eV": 0.0}, "measured": ["Measured: band gap 0 eV (a metal, no gap).", "Measured: band gap 0 eV (ThCr2Si2 type, a metal, no gap)."], "ground_state": {"method": "r²SCAN", "program": "dft", "energy_above_hull_meV_per_atom": 2, "band_gap_eV": 0.0, "magnetic_order": "ferromagnetic"}, "notes_on_the_results": {"notes": ["Neither spin has a gap at the Fermi level in HSE06."]}, "run_times": {"this_property": ["HSE06 single point with band energies, 2 runs (5 atoms, 243 k-points, bands at 12 k-points, spin-polarised): 4.7 to 6.5 min each on 16 vCPUs (AMD EPYC).", "PBEsol+U single point, 2 runs (5 atoms, 32 k-points, spin-polarised): 4 to 5 s each on 4 vCPUs (AMD EPYC).", "PBEsol+U search for the lowest filling of the orbitals (5 atoms, 32 k-points, spin-polarised, light settings): 14 s on 4 vCPUs (AMD EPYC).", "Together these used 3.0 vCPU-hours."]}}